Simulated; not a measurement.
{"formula": "YMg2Ga6", "space_group": "P6/mmm", "property": "Bader charges", "method": {"name": "r²SCAN, with Bader's analysis of the density", "program": "our DFT code", "known_error": "In our tests on over 100 crystals, our DFT code's and VASP's mean charges of an element differed by 0.01 e in the median, and by about 0.3 e at most, in perchlorates, where our DFT code's match a calculation with all the electrons."}, "notes": ["A Bader charge is not an oxidation state: in a salt it's usually smaller, and in an alloy it also counts how the atoms share the space.", "Our own script averages the atoms' charges, and gives any maximum of the density on a bond between two like atoms of a non-metal or metalloid to those atoms.", "Electrons between the atoms, as in an electride, count as an atom's unless the density has a maximum there."], "structure": {"cell": {"a": 7.633, "c": 3.375}, "sites": [["Y", "1a", 0, 0, 0], ["Mg", "2c", "1/3", "2/3", 0], ["Ga", "6k", 0.3375, 0, 0.5]], "relaxed_in": "r²SCAN", "starting_structure": "a calculated one from the Alexandria database"}, "values": {"mean_charges_e": {"Y": 1.43, "Mg": 1.56, "Ga": -0.76}, "mean_basin_volumes_Å3": {"Y": 16.1, "Mg": 7.0, "Ga": 23.4}}, "ground_state": {"method": "r²SCAN", "program": "our DFT code", "energy_above_hull_meV_per_atom": 85, "magnetic_order": "none"}, "run_times": {"this_property": ["Our DFT code, r²SCAN single point with Bader charges (9 atoms, 735 k-points): 18 s on 4 vCPUs (AMD EPYC)."]}}